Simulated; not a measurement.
{"formula": "Pb4I3Br5", "space_group": "P3m1", "property": "relaxed structure and formation energy", "method": {"name": "r²SCAN+rVV10", "program": "dft", "known_error": "On layered crystals in our tests, it missed measured formation enthalpies by 0.08 eV per atom and volumes by 1.9% on average. Its competing phases and elements may have used any of our builds. Put on one zero, their energies agreed within 0.13 meV per atom in nine of ten, but about one magnetic run in fifty ended in another state."}, "notes": ["The values with spin–orbit coupling rest on a further run, with no atom moved. All the others leave it out. In our tests on four compounds of Pb, formation energies lay 0.12 eV per atom below measured enthalpies on average without the coupling, and 0.03 below with it.", "The hull is built from a list of measured and predicted phases of these elements, in the same method. Most of those were relaxed by a learned potential and then loosely by DFT, which in a few left the potential's cell as it was.", "Without spin–orbit coupling, which lowers free atoms of Tl, Pb, Bi and Po, the cohesive energy is too high.", "A label such as Pb1 counts that element's sites, in the structure's order.", "The formation energy is relative to fcc Pb, solid I₂ and solid Br₂.", "Our list of phases has no other structure of this formula, so none was compared.", "Without spin–orbit coupling, the gap in r²SCAN+rVV10 of a halide of Tl or Pb is typically about 10% too narrow.", "With spin–orbit coupling a gap in r²SCAN+rVV10 is usually too narrow, so it needn't be nearer the real one than the gap without."], "structure": {"cell": {"a": 4.472, "c": 26.141}, "sites": [["Pb", "1a", 0, 0, 0], ["Pb", "1a", 0, 0, 0.2551], ["Pb", "1b", "1/3", "2/3", 0.4886], ["Pb", "1b", "1/3", "2/3", 0.7444], ["I", "1c", "2/3", "1/3", 0.1812], ["I", "1c", "2/3", "1/3", 0.6705], ["I", "1c", "2/3", "1/3", 0.9262], ["Br", "1a", 0, 0, 0.5513], ["Br", "1a", 0, 0, 0.8066], ["Br", "1b", "1/3", "2/3", 0.0622], ["Br", "1b", "1/3", "2/3", 0.3172], ["Br", "1c", "2/3", "1/3", 0.427]], "relaxed_in": "r²SCAN+rVV10", "before_relaxation": {"source": "a calculated one from the Open Quantum Materials Database", "space_group": "P3m1", "cell": {"a": 4.537, "c": 28.19}, "sites": [["Pb", "1a", 0, 0, 0], ["Pb", "1a", 0, 0, 0.2506], ["Pb", "1b", "1/3", "2/3", 0.4957], ["Pb", "1b", "1/3", "2/3", 0.7497], ["I", "1c", "2/3", "1/3", 0.182], ["I", "1c", "2/3", "1/3", 0.6813], ["I", "1c", "2/3", "1/3", 0.9316], ["Br", "1a", 0, 0, 0.5541], ["Br", "1a", 0, 0, 0.8074], ["Br", "1b", "1/3", "2/3", 0.0576], ["Br", "1b", "1/3", "2/3", 0.308], ["Br", "1c", "2/3", "1/3", 0.4378]]}}, "values": {"formation_energy_eV_per_atom": -0.907, "energy_above_hull_meV_per_atom": 28, "cohesive_energy_eV_per_atom": 2.92, "band_gap_eV": 2.61, "gap_is_direct": true, "least_direct_gap_eV": 2.61, "density_g_per_cm3": 5.9, "volume_Å3_per_atom": 37.72, "magnetic_order": "none", "formation_energy_with_spin_orbit_eV_per_atom": -0.816, "band_gap_with_spin_orbit_eV": 1.94, "least_direct_gap_with_spin_orbit_eV": 1.94, "dimensions_of_bonding": 2, "is_polar": true, "nearest_neighbours_Å": {"Pb–Br": 3.04, "Pb–I": 3.22}, "neighbours": {"Pb1, Pb2 and Pb4": "3 Br at 3.05 Å and 3 I at 3.22 Å [PbBr₃I₃ octahedron, angles 88 to 94°]", "Pb3": "6 Br (3 at 3.04 and 3 at 3.06 Å) [PbBr₆ octahedron, angles 86 to 95°]", "I1, I2 and I3": "3 Pb at 3.22 Å", "Br1, Br2, Br3, Br4 and Br5": "3 Pb at 3.04 to 3.06 Å"}, "lowest_mixture_of_other_formulas": [{"formula": "PbIBr", "space_group": "Pnma", "share_of_atoms": 0.75, "formation_energy_eV_per_atom": -0.896, "structure_is_from": "the Materials Project"}, {"formula": "PbBr2", "space_group": "Pnma", "share_of_atoms": 0.25, "formation_energy_eV_per_atom": -1.055, "structure_is_from": "the Materials Project"}], "energy_above_that_mixture_meV_per_atom": 28}, "notes_on_the_results": {"notes": ["DFT reaches this structure both by itself and after a learned potential has taken the relaxation's first steps. No distortion of lower symmetry was looked for, except any that an order of spins or orbitals brings, so the crystal may be unstable against one.", "Through their 3 I and 3 Br, Pb1, Pb2 and Pb4 each share edges with 6 Pb. Through its 6 Br, Pb3 shares edges with 6 Pb.", "The strongest bonds, judged by their lengths, form layers, and the shortest contact between those is Br–Br at 3.86 Å.", "No moments survive from a start with parallel spins.", "The band gap is direct, at Γ."]}, "run_times": {"relaxation_and_ground_state": ["The learned potential PET-MAD, first guess at the structure, which DFT may not use (12 atoms): 15 s on 4 vCPUs (AMD EPYC).", "r²SCAN+rVV10 single point, 3 runs (12 atoms, 25 k-points): from 13 s to 28 s (spin-polarised) on 4 vCPUs (Intel Xeon), summing to 68 s.", "r²SCAN+rVV10 relaxation, 3 runs (12 atoms, 25 k-points): from 22 s (6 steps) to 30 s (5 steps) on 4 vCPUs (Intel Xeon), summing to 76 s.", "r²SCAN+rVV10 relaxation (12 atoms, 144 k-points, 2 steps): 16 s on 16 vCPUs (Intel Xeon).", "r²SCAN+rVV10 single point with band energies (12 atoms, 25 k-points, bands at 26 k-points): 14 s on 16 vCPUs (Intel Xeon).", "r²SCAN+rVV10 single point with band energies (12 atoms, 25 k-points, bands at 14 k-points): 24 s on 4 vCPUs (Intel Xeon).", "r²SCAN+rVV10+SOC single point with band energies, 2 runs (12 atoms, 25 k-points): 9 s (with a search for the band edges over many further k-points) and 24 s (bands at 8 k-points) on 16 vCPUs.", "Together these used 29 vCPU-minutes."]}}